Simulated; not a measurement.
{"formula": "Ba2La3Cr3Ti2O15", "space_group": "Cmmm", "property": "effective masses", "method": {"name": "r²SCAN+U without spin–orbit coupling or phonons, as the bare bands' conductivity masses, averaged over each edge's carriers at 300 K", "program": "The DFT code and BoltzTraP2 26.3.1"}, "notes": ["A carrier's mass is the harmonic mean over directions.", "The distance to the next band is the least at one k-point, among the states within 0.1 eV of the edge.", "The moments are held in their order, which a real crystal may have lost at 300 K. Another order, even of nearly the same energy, can halve or double a heavy mass.", "Values are capped at 50 mₑ. A heavier mass is only rough, and the interpolation's noise can make it far too light.", "These masses can depend strongly on the U, and with the same U two codes differed by a quarter in one of our tests. Real carriers in such a crystal may hop as small polarons, which are left out.", "The remaining notes are on the crystal's structure and ground state.", "In our tests on oxides, the gap in r²SCAN with a U missed measured ones by 0.5 eV on average, and was about as often too wide as too narrow.", "r²SCAN+U can choose the wrong magnetic order, or give one to a crystal that really has none."], "caution": "Some of these results are doubtful; see the notes after them.", "values": {"electron_mass_mₑ": 2.6, "electron_masses_by_direction_mₑ": {"along c": 0.93, "along a": 15, "along b": "over 50"}, "electron_density_of_states_mass_mₑ": 5.7, "effective_density_of_conduction_states_at_300_K_per_cm3": 3.4e+20, "distance_to_the_next_conduction_band_of_its_spin_eV": 0.0, "hole_mass_mₑ": 6.2, "hole_masses_by_direction_mₑ": {"along c": 3.3, "along a": 5.6, "along b": "over 50"}, "hole_density_of_states_mass_mₑ": 10, "effective_density_of_valence_states_at_300_K_per_cm3": 8.3e+20, "distance_to_the_next_valence_band_of_its_spin_eV": 0.0}, "structure": {"cell": {"a": 5.577, "b": 27.626, "c": 3.926}, "sites": [["Ba", "4i", 0, 0.1979, 0], ["La", "2a", 0, 0, 0], ["La", "4i", 0, 0.403, 0], ["Cr", "2c", 0.5, 0, 0.5], ["Cr", "4j", 0, 0.0983, 0.5], ["Ti", "4j", 0, 0.3018, 0.5], ["O", "2b", 0.5, 0, 0], ["O", "4f", 0.25, 0.25, 0.5], ["O", "4i", 0, 0.095, 0], ["O", "4i", 0, 0.3038, 0], ["O", "8q", 0.2366, 0.3532, 0.5], ["O", "8q", 0.2494, 0.4508, 0.5]], "relaxed_in": "r²SCAN+U (U = 1 eV on Cr and 1.4 eV on Ti)", "starting_structure": "a calculated one from the Materials Project"}, "ground_state": {"method": "r²SCAN+U", "program": "dft", "energy_above_hull_meV_per_atom": 22, "magnetic_order": "antiferromagnetic"}, "notes_on_the_results": {"notes": ["Electrons: 0.93 mₑ along c, 15.1 along a and 710 along b, with a harmonic mean of 2.62. Their density-of-states mass, with all bands and valleys, is 5.68 mₑ. At the edge's own wavevector, the next band of its spin lies 0.03 eV higher. Among the states within 0.1 eV of the edge, that vertical distance falls to zero.", "Holes: 3.31 mₑ along c, 5.58 along a and 230 along b, with a harmonic mean of 6.18. Their density-of-states mass, with all bands and valleys, is 10.3 mₑ. At the edge's own wavevector, the next band of its spin lies 0.03 eV lower. Among the states within 0.1 eV of the edge, that vertical distance falls to zero.", "The magnetic cell is twice as large as the crystal's primitive cell. That folds the bands, so the next band can be the same one, brought from another wavevector."], "on_the_method": {"known_error": "We have no test on magnets or on bands as narrow as its holes', whose masses depend strongly on the functional and the U, and whose real carriers often hop as small polarons."}}, "run_times": {"this_property": ["r²SCAN+U single point with band energies, 9 runs (50 atoms, 60 k-points, spin-polarised): from 26 s (bands at 1 k-point) to 4.3 min (bands at 160 k-points) on 16 vCPUs, summing to 26 min.", "BoltzTraP2, band interpolation and Boltzmann transport (50 atoms, 26 bands, 389 irreducible k-points): 5 s on 4 vCPUs (AMD EPYC).", "Together these used 7.0 vCPU-hours."]}}